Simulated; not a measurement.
{"property": "core-level binding energies and their shifts (XPS)", "surface": "hydroxylated wurtzite ZnO(0001), with 5.6 bridging OH per nm²", "species": "What this step leaves on the surface.", "step": "First ligand exchange, on hydroxylated wurtzite ZnO(0001), with 5.6 bridging OH per nm²: Ta(NMe₂)₅ binds at O–H and loses NMe₂ as HNMe₂", "equation": "O–H* + Ta(NMe₂)₅ → O–Ta(NMe₂)₄* + HNMe₂", "notation": "A star marks what is bound to the surface. NMe₂ is dimethylamido.", "molecules": ["Ta(NMe₂)₅, pentakis(dimethylamido)tantalum (PDMAT)", "HNMe₂, dimethylamine"], "structure_from": "r²SCAN+rVV10 in our DFT code relaxed it, after a search with a learned potential. In that functional the step's energy is -2.59 eV, where a negative one is downhill. That doesn't show that the step occurs, and the product may have lower forms.", "series": ["Core levels after a step on several surfaces: Ta(NMe₂)₅ binds at X–H and loses NMe₂ as HNMe₂, changing the surface"], "slab": "The slab was cut from the bulk crystal, with 4 bilayers, of which the lowest 2 are held. It has one OH for every two top Zn, at places that were sought with the learned potential PET-MAD and ranked in r²SCAN+rVV10. Its back has H on half of the O, which fills its bands. Here its cell has 54 O, 48 Zn, 35 H, Ta, 8 C and 4 N in all, on 1.08 nm², which makes 0.92 of the added species per nm². The slab is undoped, so the field of the crystal's spontaneous polarisation isn't screened by carriers.", "definition": "A binding energy is the energy that takes one electron out of that atom's core shell, with the other electrons relaxed and the nuclei held, as in the main line of an X-ray photoelectron spectrum (XPS). It counts from the clean face's vacuum level, with the substrate's own lines held where they are on the clean face, as spectra are aligned in practice. A measured spectrum counts from the sample's Fermi level, and so lies several eV lower, so it's the distances between the lines here, the substrate's included, that compare with one. A shift is this line less the other, so that a positive one is a higher binding energy. Its initial-state part is the change in the depth of the shell's Kohn–Sham level without a hole, and its final-state part is the rest, which is negative where the hole is better screened. Satellites, multiplets and vibrations are left out.", "method": "Plane-wave PAW DFT in VASP 6.6.1, in r²SCAN, HSE06 and PBEsol, all on that one structure, with a cutoff of 450 eV, real-space projectors, Gaussian smearing of 0.05 eV, the Γ point, and the Coulomb kernel cut off across the vacuum. The PAW files are O, Zn, H, Ta_pv, C and N_GW. Each energy is the difference of two self-consistent total energies, with and without the hole (ΔSCF). The hole is spherical and has no spin, and the rest of the core is frozen. The runs have no spin. The electron leaves the slab. Our own classical correction turns the thin slab, with a hole in every cell, into a thick solid with one hole. It treats the hole as a charge in a layered dielectric (after Komsa and Pasquarello, Phys. Rev. Lett. 110, 095505, 2013), whose permittivity is the slab's own answer to a field in r²SCAN. With a hole the bands' fillings are held, with few or no empty bands, so VASP's warnings of too few bands and of their order are expected. The energy is minimised until a step gains under 3 meV, or for at most 16 steps (twice, if those still gain over 30), in PBEsol from the ground state's orbitals, and then in each other functional from the last one's. That aims at the state which grows out of the ground state, though where the hole pulls an empty level down, electrons can drift into it. Charges are Bader's, from critic2, and count the hole's own. They're only a rough guide to a shift, since a hole makes its atom's basin swell, and the border between two atoms of one element moves easily. So a species' gain of Bader electrons overstates what the hole draws from the slab, most of all where its atom is bonded to the surface. A bond here is a distance within about 0.4 Å of the sum of two covalent radii.", "scale": "The calculation gives only differences, so each functional is made to match one measured line of each element, which no shift depends on: Ta 4f7/2 at 21.6 eV from the Fermi level in tantalum (as given by the X-Ray Data Booklet), with HSE06 made to match r²SCAN on TaCl5 gas instead; N 1s at 405.52 eV in NH3 gas (as given by Jana and Herbert, 2023); C 1s at 290.84 eV in CH4 gas (as given by Wang and Chong, 2025); O 1s at 539.9 eV in H2O gas (as given by Ozaki et al., 2016); Zn 2p3/2 at 1021.8 eV from the Fermi level in zinc (as given by the X-Ray Data Booklet), with HSE06 made to match r²SCAN on ZnMe2 gas instead. ", "known_errors": "Our lab check was on OH, water and small molecules on oxides, half of them on TiO₂. r²SCAN missed 14 measured shifts between two lines of one element in one sample by 0.30 eV on average, or 11% of their mean size (HSE06 by 0.31 eV and PBEsol by 0.29 eV), and by 1.1 at most, and had the right sign in 14 of the 14 of 0.2 eV or more. It missed 4 distances between lines of unlike elements by 0.34 eV on average, or 0.16% (HSE06 by 0.26 eV and PBEsol by 0.53 eV), and by 0.5 at most. That met our own marks. It had no case like this one, with such a species on this sort of substrate, so these values' errors may be larger. A transition metal's own line in a compound is less sure: r²SCAN missed 6 measured shifts of Ti, Cr, Fe and Co between gases by 0.45 eV on average, or 18% (HSE06 by 0.30 eV). The scale of Ta and Zn is set in a metallic crystal, and carries over to other materials less well. On such scales r²SCAN's binding energies of gases were off from measurements by -0.1 to +0.1 eV for Sn, -1.2 to -0.3 eV for Ti, -1.1 to -0.3 eV for Cr, +0.3 to +0.4 eV for Fe and +0.2 to +0.9 eV for Co (at most 0.3%), and no other element was tested. A distance between such a line and another element's has that error too, and shifts between like compounds should be surer. On the molecules by which we chose the PAW files, r²SCAN's shifts differed on average from those of all-electron PySCF, whose whole core relaxes, by 0.19 eV for Ta (6%; 3 molecules; 0.07 eV in the final-state part alone), 0.04 eV for N (1%; 8 molecules; 0.02 eV in the final-state part alone), 0.05 eV for C (1%; 10 molecules; 0.03 eV in the final-state part alone), 0.03 eV for O (2%; 8 molecules; 0.05 eV in the final-state part alone) and 0.14 eV for Zn (6%; 3 molecules; 0.29 eV in the final-state part alone). In tests on a few insulators and semiconductors, a line moved by 0.03 eV on average and 0.16 at most with the holes twice as far apart, at the same coverage (21 holes, in PBEsol); by 0.03 eV on average and 0.10 at most with a thicker slab (9 holes, in PBEsol); by 0.01 eV on average and 0.08 at most with a finer k-mesh (15 holes, in PBEsol); by 0.03 eV on average and 0.13 at most with a cutoff of 600 eV and exact projectors (9 holes, in r²SCAN). Between our thin slabs of one compound, the distance of the substrate's own lines from each other varies by up to about 0.4 eV (0.7 in SrTiO₃). No shift of a surface species from a free molecule was checked against measurements, and such a one also has the error of the face's vacuum level. The lines are for this coverage, and include the field of the species in the other cells. In three PBEsol tests outside metals, a quarter of the coverage moved a line by 0.14 to 0.37 eV, or 14 to 27% of the species' change to the vacuum level. A line also depends on its structure: bonds 0.02 Å shorter moved one molecule's Hf 4f by 0.22 eV.", "doubts_on_the_structure": ["Each line's atom is described by its bonds in the structure that was used."], "not_calculated": "The lines of 1 further sort of atom in or beside the species.", "substrate": {"about": "Its own lines are of a hole on one atom near the clean slab's middle, which is only 5 Å under its outermost atoms, moved by their initial-state shifts to the mean of that element's atoms there.", "doubt": "This polar slab has a field of its own, which tilted the inner levels by about 0.14 eV a bilayer in a PBEsol test of one ending. That lowers the top's lines against the substrate's own by roughly 0.2 eV, which isn't taken out, and can be most of a shift.", "binding_energy_eV": {"Zn 2p3/2": {"r²SCAN": 1024.07, "HSE06": 1024.06, "PBEsol": 1024.09}, "O 1s": {"r²SCAN": 533.28, "HSE06": 533.11, "PBEsol": 533.52}}, "standard_deviation_of_those_atoms'_levels_in_r²SCAN_eV": {"Zn": 0.13, "O": 0.07}, "electronic_permittivity_in_the_slab's_middle_in_r²SCAN": 4.7, "change_of_the_vacuum_level_from_the_clean_face's_in_r²SCAN_eV": 1.33}, "lines": [{"line": "Ta 4f7/2", "atom": "Ta1", "which_is": "Ta in C8H24N4Ta, bonded to 4 N, and to 2 O of the surface", "atoms_like_it_with_itself": 1, "bond_lengths_ang": {"N": [2.03, 2.04, 2.1, 2.38], "surface O": [1.86, 2.13]}, "height_over_the_clean_face's_outermost_heavy_atom_ang": 1.9, "binding_energy_eV": {"r²SCAN": 27.54, "HSE06": 27.48, "PBEsol": 27.13}, "shifts": [{"from": "free Ta(NMe2)5's Ta bonded to 5 N", "eV": {"r²SCAN": -1.83, "HSE06": -1.86, "PBEsol": -1.77}, "initial-state_part_in_r²SCAN_eV": -1.01, "final-state_part_in_r²SCAN_eV": -0.82}], "in_r²SCAN": {"bader_charge_without_and_with_the_hole_e": [2.72, 2.48], "species'_gain_of_bader_electrons_with_the_hole": 0.42, "correction_for_the_hole's_images_already_included_eV": 3.47}}, {"line": "N 1s", "atom": "N2", "which_is": "N in C8H24N4Ta, bonded to 2 C and Ta, and to Zn of the surface", "atoms_like_it_with_itself": 1, "bond_lengths_ang": {"C": [1.46, 1.46], "Ta": [2.38], "surface Zn": [2.01]}, "height_over_the_clean_face's_outermost_heavy_atom_ang": 0.9, "binding_energy_eV": {"r²SCAN": 400.92, "HSE06": 400.92, "PBEsol": 401.17}, "shifts": [{"from": "free Ta(NMe2)5's N bonded to 2 C and Ta (the mean of 5 such atoms, at 402.88 eV in r²SCAN, which lie from 402.74 to 403.32)", "eV": {"r²SCAN": -1.96, "HSE06": -2.02, "PBEsol": -1.88}, "initial-state_part_in_r²SCAN_eV": -0.97, "final-state_part_in_r²SCAN_eV": -0.99}], "in_r²SCAN": {"bader_charge_without_and_with_the_hole_e": [-1.23, -1.18], "species'_gain_of_bader_electrons_with_the_hole": 0.24, "correction_for_the_hole's_images_already_included_eV": 3.32}}, {"line": "C 1s", "atom": "C3", "which_is": "C in C8H24N4Ta, bonded to 3 H and N", "atoms_like_it_with_itself": 8, "bond_lengths_ang": {"H": [1.09, 1.1, 1.11], "N": [1.44]}, "height_over_the_clean_face's_outermost_heavy_atom_ang": 2.3, "binding_energy_eV": {"r²SCAN": 288.29, "HSE06": 288.27, "PBEsol": 288.32}, "shifts": [{"from": "free Ta(NMe2)5's C bonded to 3 H and N", "eV": {"r²SCAN": -2.38, "HSE06": -2.42, "PBEsol": -2.32}, "initial-state_part_in_r²SCAN_eV": -1.32, "final-state_part_in_r²SCAN_eV": -1.06}], "in_r²SCAN": {"bader_charge_without_and_with_the_hole_e": [0.42, -0.74], "species'_gain_of_bader_electrons_with_the_hole": 0.14, "range_of_the_like_atoms'_initial-state_shifts_from_this_one_eV": [-0.23, 0.24], "correction_for_the_hole's_images_already_included_eV": 3.46}}, {"line": "N 1s", "atom": "N4", "which_is": "N in C8H24N4Ta, bonded to 2 C and Ta", "atoms_like_it_with_itself": 2, "bond_lengths_ang": {"C": [1.44, 1.46], "Ta": [2.1]}, "height_over_the_clean_face's_outermost_heavy_atom_ang": 3.1, "binding_energy_eV": {"r²SCAN": 400.26, "HSE06": 400.25, "PBEsol": 400.55}, "shifts": [{"from": "free Ta(NMe2)5's N bonded to 2 C and Ta (the mean of 5 such atoms, at 402.88 eV in r²SCAN, which lie from 402.74 to 403.32)", "eV": {"r²SCAN": -2.63, "HSE06": -2.69, "PBEsol": -2.51}, "initial-state_part_in_r²SCAN_eV": -1.73, "final-state_part_in_r²SCAN_eV": -0.9}], "in_r²SCAN": {"bader_charge_without_and_with_the_hole_e": [-1.26, -1.19], "species'_gain_of_bader_electrons_with_the_hole": 0.23, "range_of_the_like_atoms'_initial-state_shifts_from_this_one_eV": [0.0, 0.09], "correction_for_the_hole's_images_already_included_eV": 3.57}}, {"line": "N 1s", "atom": "N5", "which_is": "N in C8H24N4Ta, bonded to 2 C and Ta", "atoms_like_it_with_itself": 1, "bond_lengths_ang": {"C": [1.45, 1.45], "Ta": [2.03]}, "height_over_the_clean_face's_outermost_heavy_atom_ang": 3.2, "binding_energy_eV": {"r²SCAN": 400.69, "HSE06": 400.67, "PBEsol": 400.96}, "shifts": [{"from": "free Ta(NMe2)5's N bonded to 2 C and Ta (the mean of 5 such atoms, at 402.88 eV in r²SCAN, which lie from 402.74 to 403.32)", "eV": {"r²SCAN": -2.19, "HSE06": -2.27, "PBEsol": -2.09}, "initial-state_part_in_r²SCAN_eV": -1.27, "final-state_part_in_r²SCAN_eV": -0.92}], "in_r²SCAN": {"bader_charge_without_and_with_the_hole_e": [-1.25, -1.19], "species'_gain_of_bader_electrons_with_the_hole": 0.22, "correction_for_the_hole's_images_already_included_eV": 3.58}}, {"line": "O 1s", "atom": "O6", "which_is": "surface O bonded to H and Zn, and to Ta of the species", "atoms_like_it_with_itself": 1, "bond_lengths_ang": {"H": [0.97], "Zn": [1.98], "species Ta": [2.13]}, "hydrogen_bonds": ["donated to O, 1.87 Å from the H"], "height_over_the_clean_face's_outermost_heavy_atom_ang": 0.4, "binding_energy_eV": {"r²SCAN": 533.89, "HSE06": 533.79, "PBEsol": 534.01}, "shifts": [{"from": "the substrate's own line", "eV": {"r²SCAN": 0.62, "HSE06": 0.67, "PBEsol": 0.49}, "initial-state_part_in_r²SCAN_eV": -0.16, "final-state_part_in_r²SCAN_eV": 0.78}], "in_r²SCAN": {"bader_charge_without_and_with_the_hole_e": [-1.32, null], "correction_for_the_hole's_images_already_included_eV": 3.28}}, {"line": "Zn 2p3/2", "atom": "Zn7", "which_is": "surface Zn bonded to 3 O, and to N of the species", "atoms_like_it_with_itself": 1, "bond_lengths_ang": {"O": [1.96, 2.06, 2.09], "species N": [2.01]}, "height_over_the_clean_face's_outermost_heavy_atom_ang": -1.0, "binding_energy_eV": {"r²SCAN": 1024.08, "HSE06": 1024.1, "PBEsol": 1024.06}, "shifts": [{"from": "the substrate's own line", "eV": {"r²SCAN": 0.01, "HSE06": 0.04, "PBEsol": -0.03}, "initial-state_part_in_r²SCAN_eV": 0.01, "final-state_part_in_r²SCAN_eV": 0.0}], "in_r²SCAN": {"bader_charge_without_and_with_the_hole_e": [1.26, 1.82], "correction_for_the_hole's_images_already_included_eV": 3.19}}, {"line": "O 1s", "atom": "O8", "which_is": "surface O bonded to Zn, and to Ta of the species", "atoms_like_it_with_itself": 1, "bond_lengths_ang": {"Zn": [1.91], "species Ta": [1.86]}, "height_over_the_clean_face's_outermost_heavy_atom_ang": 0.6, "binding_energy_eV": {"r²SCAN": 532.27, "HSE06": 532.13, "PBEsol": 532.55}, "shifts": [{"from": "the substrate's own line", "eV": {"r²SCAN": -1.01, "HSE06": -0.98, "PBEsol": -0.98}, "initial-state_part_in_r²SCAN_eV": -0.91, "final-state_part_in_r²SCAN_eV": -0.1}], "in_r²SCAN": {"bader_charge_without_and_with_the_hole_e": [-1.16, -0.73], "correction_for_the_hole's_images_already_included_eV": 3.35}}, {"line": "O 1s", "atom": "O9", "which_is": "surface O bonded to H and 2 Zn", "atoms_like_it_with_itself": 1, "bond_lengths_ang": {"H": [0.96], "Zn": [2.03, 2.1]}, "hydrogen_bonds": ["accepted from O, 1.87 Å from the H"], "height_over_the_clean_face's_outermost_heavy_atom_ang": 0.1, "binding_energy_eV": {"r²SCAN": 534.39, "HSE06": 534.31, "PBEsol": 534.5}, "shifts": [{"from": "the substrate's own line", "eV": {"r²SCAN": 1.11, "HSE06": 1.2, "PBEsol": 0.98}, "initial-state_part_in_r²SCAN_eV": 0.18, "final-state_part_in_r²SCAN_eV": 0.93}], "in_r²SCAN": {"bader_charge_without_and_with_the_hole_e": [-1.27, -0.84], "correction_for_the_hole's_images_already_included_eV": 3.23}}], "agreement_of_the_functionals": {"shifts_whose_sign_they_agree_on": 8, "shifts_whose_sign_they_disagree_on": 0, "other_shifts_within_0.1_eV_of_zero_in_one_or_more": 1, "their_mean_span": "0.13 eV, or 9% of the shifts' mean size"}, "clean_face's_top_atoms'_binding_energies_in_r²SCAN_eV": ["O bonded to H and 3 Zn, 0.0 Å deep: 534.63", "Zn bonded to 5 O, 1.1 Å deep: 1024.53", "Zn bonded to 4 O, 1.4 Å deep: 1024.38", "O bonded to 4 Zn, 1.7 Å deep: 533.29", "O bonded to 4 Zn, 2.1 Å deep: 533.06"], "structure": {"about": "In Å, with z along the outward normal. The atoms with lines are numbered, and the rest of the species and the slab's nearest atoms follow.", "cell_ang": [[11.174, 0.0, 0.0], [-5.587, 9.677, 0.0], [0.0, 0.0, 27.0]], "atoms": ["Ta1 0.00 0.00 0.00", "N2 2.11 0.51 -0.96", "C3 -2.21 -2.09 0.41", "N4 0.88 -1.50 1.18", "N5 0.22 1.51 1.34", "O6 0.10 -1.49 -1.51", "Zn7 1.88 0.17 -2.94", "O8 -0.65 1.15 -1.31", "O9 6.16 5.50 -1.79", "N -1.83 -0.71 0.56", "C -2.96 0.17 0.61", "H -2.98 -2.38 1.14", "H -1.35 -2.75 0.55", "H -2.62 -2.31 -0.60", "H -2.65 1.19 0.84", "H -3.69 -0.15 1.37", "H -3.50 0.21 -0.36", "C 3.30 -0.22 -0.51", "C 2.37 1.93 -0.69", "H 3.24 -1.27 -0.81", "H 3.41 -0.19 0.58", "H 4.22 0.20 -0.95", "H 2.55 2.11 0.38", "H 1.51 2.53 -0.98", "H 3.27 2.29 -1.22", "C -0.33 2.84 1.15", "C 1.04 1.50 2.54", "H -0.90 2.88 0.23", "H 0.48 3.59 1.11", "H -0.97 3.13 1.99", "H 0.44 1.63 3.45", "H 1.60 0.56 2.62", "H 1.77 2.32 2.52", "C 0.37 -1.63 2.54", "C 1.73 -2.62 0.90", "H -0.32 -0.83 2.79", "H -0.17 -2.58 2.66", "H 1.19 -1.63 3.28", "H 2.66 -2.61 1.49", "H 1.22 -3.57 1.14", "H 2.01 -2.66 -0.15", "H 6.41 4.91 -1.07", "H 0.19 -2.43 -1.25", "Zn -0.87 1.65 -3.14", "O 0.18 0.15 -3.90", "Zn -0.83 -1.40 -3.25", "Zn 4.82 5.09 -3.26", "O 2.84 -1.54 -3.58", "O 2.86 1.86 -3.67", "Zn 7.39 6.48 -3.17", "H 6.36 1.86 -0.99", "H 6.29 -1.48 -0.97", "H 0.78 4.84 -0.98", "Zn 1.85 3.51 -3.22", "O 5.64 6.69 -4.02", "Zn 4.78 1.82 -3.27", "O 6.40 1.87 -1.95", "O 6.35 -1.48 -1.93", "O 0.85 4.93 -1.94", "Zn 7.31 0.12 -3.05", "Zn 7.34 -3.04 -3.02", "Zn 4.77 -1.50 -3.25", "Zn 7.41 3.22 -3.22", "O 8.48 4.86 -3.62", "O 5.61 3.45 -3.97"]}, "run_times": ["the ground state of a slab in VASP, in PBEsol and then r²SCAN and then HSE06, with its answer to a field (150 atoms): 2,389 s on 16 vCPUs (AMD EPYC).", "a core hole of a slab in VASP, in PBEsol and then r²SCAN and then HSE06, 9 runs (150 atoms): 1,402 to 4,114 s each on 16 vCPUs (AMD EPYC, Intel Xeon)."]}